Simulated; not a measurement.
{"series": "Guests put into the same voids of amorphous Ti₄₇N₃₃O₂₀, in which only the guest changes", "guest": "P", "host": "amorphous Ti₄₇N₃₃O₂₀", "what": "One extra P atom, put in turn into each cell's roomiest void and the roomiest that lies 4.5 Å or more from that, and the lowest way that was found out of the place in which it comes to rest. That can be the site of a host atom, which it has pushed away. These are single hops, often uphill or with neighbours moving too, and not a path across the film.", "method": "Plane-wave PAW DFT in our DFT code, in neutral cells at the host's own lattice, with a Gaussian smearing of 0.1 eV and no vibrational terms. r²SCAN relaxed the atoms to about 0.025 eV/Å, and ran climbing-image elastic bands to 0.06, at the one k-point (¼, ¼, ¼) and without the program's default test that a top has only one unstable direction. Its energies are single points with a search for lower electronic states, on a shifted 2×2×2 mesh, with a smooth cutoff centred on 540 eV, and are extrapolated to no smearing. PBEsol and RPBE have the same structures, scaled to the host's volume in that functional, with no relaxation or search of their own, so a very low barrier can come out negative. They start from r²SCAN's state, or for a foreign guest from V to Ni afresh, with a moment on it.", "search": "The learned potential PET-MAD-S 1.6 let the guest fall, up to six times, to any lower state that it found within 2 Å or behind a barrier under 0.3 eV. It then pulled it in up to 16 directions until it rested in a well 2 Å or more away, and relaxed up to six of those paths. r²SCAN ran up to four of the lowest. From r²SCAN's start, another learned potential then made bands to up to 32 points around the guest, and r²SCAN ran up to three of the lowest. Where r²SCAN met a lower start, both searches proposed again from there, for up to six rounds in all. r²SCAN's lowest band from the last start that moves the guest 1.8 Å or more is given, with any that ends in a well preferred.", "definitions": "The solution energy is the cell's with the guest, less the host's and that of an atom of the guest's element. Where the host relaxed to a lower state once the guest was taken out, that state is the reference (host_settled_by_eV). The barrier is the path's top over its start, and the top over the element is the sum of those two. Any settling of the glass along the path counts in its top and end. An element's reference is its crystal, relaxed in each functional: black P, which swells by over 30% in RPBE. A rate is (kT/h) exp(−barrier/kT), with that prefactor assumed, for a guest that is already at the start. It ignores the hop back, and so is no rate of diffusion. Neighbours lie within 0.45 Å of the sum of the two covalent radii. Charges and volumes are Bader's, and are null where the program warned of unstable basins at or beside the guest, and for Be, whose charges proved erratic. Moments are Hirshfeld's, and in a host that is otherwise no magnet a small one on the cell alone may be an artefact. atoms_near lists those within 3.6 Å of the guest, by their x, y and z from it in Å. band is at the one k-point, and gives each image's distance of the guest from its start in Å, and its energy in eV. Of the other bands, an unfinished one was usually stopped as too high, so its top is no saddle, and one to no well ends under 0.05 eV below its top. band's_warnings are the program's own codes. estimated_change_at_a_relaxed_volume_eV comes from the pressures and the bulk modulus, and isn't included in any value.", "lab_check": "This missed its check. It rests on three loose measurements of Cu's activation energy, with a mark of 25% on average. The last probably includes the energy of solution, and our mean top over the element is 58% under it. We found no value that we could use for amorphous Ta–N, Ta–Si–N, Ti–Si–N, W–N or a carbide. In 32 scored cases in metallic glasses the same barrier was on average 53% off, and too low in all. So these single hops' barriers and rates shouldn't be taken for those of long-range diffusion. No solution energy was checked.", "known_errors": "Sites differ, so in nitrides and carbides a case's mean solution energy has a standard error of about 0.24 eV (34% of its typical size), and its mean barrier one of 0.23 eV (18%). In other hosts those are 0.16 eV (26%) and 0.18 eV (16%). A missed path leaves a barrier too high, and a missed site leaves a solution energy too high and usually its barrier too low. A settling of the glass that no run exposed counts as binding, and leaves a solution energy too low. The later rounds of the search lowered the first round's top by over 0.1 eV in 161 of 791 voids. In 5% of hops the motion across the top is chiefly the host's, so the barrier of the guest's own step may differ. In 15 cases, a search twice as hard from another seed moved 90 solution energies by a mean of 0.24 eV (31% of their mean size): 22 down and 14 up by over 0.1 eV, and at worst by 2.0. It moved 88 barriers by a mean of 0.29 eV (22% of their mean size): 22 down and 24 up by over 0.1 eV, and at worst by 2.5. It moved those 15 cases' mean barriers by a mean of 0.16 eV (12% of their mean size). Going from the one k-point to the mesh moved 1309 barriers of voids and vacancies by a mean of 0.05 eV (5% of their mean size), and a 3×3×3 mesh then moved 16 voids' barriers by a mean of 0.02 eV (1% of their mean size). VASP's r²SCAN, on the same structures, differed from 23 barriers by a mean of 0.005 eV (0.5% of their mean size). The test of a top's order left 13 voids' barriers unchanged, 12 of them in metallic glasses. Three more, in trial cells of nitrides, gave no comparison, as the repeat found a lower start. No larger cell was tried.", "the_host": {"cells": "3 periodic cells with no surface, chosen from four or five for a low energy and no strong Bragg peak, though so small a cell can be partly ordered or demixed. Learned potentials quenched them from the melt (NEP89, under 1 GPa, at about 400 K/ps; PET-MAD-S 1.6 at about 700 K/ps), with springs to keep hot anions from pairing. The learned PET-MAD-S 1.6 annealed each briefly and kept whichever of 400 or more local disturbances, swaps of unlike atoms among them, lowered it, and r²SCAN relaxed it to about zero stress. Such a glass can still settle further, and a deposited film can be more porous, less pure or crystalline.", "atoms_in_a_cell": {"N": 40, "O": 24, "Ti": 56}, "in_r²SCAN_without_spin": {"density_g_cm3": 4.66, "one_cell's_rough_bulk_modulus_GPa": 180, "states_at_the_Fermi_level_per_eV_and_atom": 0.39, "mean_Bader_charges_e": {"N": -1.72, "O": -1.32, "Ti": 1.79}}}, "over_the_voids": {"solution_energy_eV": {"count": 6, "r²SCAN's_range": [-0.96, 0.77], "r²SCAN's_standard_error": 0.3, "methods'_agreement_beyond_0.05_eV": {"on_each_member's_sign": {"agree": 6, "disagree": 0}, "on_each_pair's_order": {"agree": 13, "disagree": 0, "too_close_to_tell": 2}}}, "barrier_eV": {"count": 6, "r²SCAN's_range": [1.29], "r²SCAN's_standard_error": 0.2, "methods'_agreement_beyond_0.05_eV": {"on_each_member's_sign": {"agree": 6, "disagree": 0}, "on_each_pair's_order": {"agree": 11, "disagree": 3, "too_close_to_tell": 1}}}, "top_over_the_element_eV": {"count": 6, "r²SCAN's_range": [0.33, 2.29], "r²SCAN's_standard_error": 0.34, "methods'_agreement_beyond_0.05_eV": {"on_each_member's_sign": {"agree": 6, "disagree": 0}, "on_each_pair's_order": {"agree": 13, "disagree": 2}}}}, "voids": [{"cell": 1, "doubts": ["Some of these results are doubtful; see the notes after them."], "solution_energy_eV": {"r²SCAN": -0.54, "PBEsol": -0.55, "RPBE": -0.28}, "barrier_eV": {"r²SCAN": 1.56, "PBEsol": 1.02}, "top_over_the_element_eV": {"r²SCAN": 1.02, "PBEsol": 0.46, "RPBE": 1.2}, "end_over_start_eV": {"r²SCAN": 0.46, "PBEsol": 0.09, "RPBE": 0.41}, "log10_of_the_hop's_rate_per_s": {"100 °C": {"r²SCAN": -8.2, "PBEsol": -0.8, "RPBE": -7.0, "spread": 7.4}, "400 °C": {"r²SCAN": 1.5, "PBEsol": 5.5, "RPBE": 2.1, "spread": 4.0}}, "host_settled_by_eV": {"r²SCAN": 1.34}, "in_r²SCAN": {"start's_distance_from_the_void_Å": 0.6, "at_the_start": {"neighbours": {"Ti": {"count": 5, "shortest_Å": 2.34, "mean_Å": 2.46}}, "charge_e": -1.24, "volume_Å³": 21.4, "moment_μB": 0.0, "cell's_moment_μB": 0.8}, "host_atoms_displaced_over_1_Å_at_the_start": {"N": 5, "O": 6, "Ti": 6}, "rise_in_the_cell's_pressure_on_insertion_GPa": 1.24, "estimated_change_at_a_relaxed_volume_eV": {"solution_energy": 0.18, "barrier": -0.14}, "at_the_top": {"neighbours": {"N": {"count": 2, "shortest_Å": 1.77, "mean_Å": 1.85}, "Ti": {"count": 5, "shortest_Å": 2.45, "mean_Å": 2.79}}, "charge_e": 0.42, "volume_Å³": 16.7, "moment_μB": 0.0, "cell's_moment_μB": 0.3}, "moving_most_across_the_top": "the guest", "at_the_end": {"neighbours": {"N": {"count": 1, "shortest_Å": 1.7, "mean_Å": 1.7}, "Ti": {"count": 5, "shortest_Å": 2.34, "mean_Å": 2.68}}, "charge_e": -0.02, "volume_Å³": 18.0, "moment_μB": 0.0}, "jump_Å": 2.11, "neighbours_left_behind": 4, "other_atoms_that_moved_over_1_Å": [], "band": [[0.0, 0.0], [0.1, 0.12], [0.5, 0.65], [1.0, 1.56], [1.4, 1.56], [1.9, 0.92], [2.1, 0.47]], "other_bands'_tops_eV": ["1.56", "1.83 (unfinished)", "1.93 (unfinished)"], "moved_with_spin": false, "rise_in_the_cell's_pressure_from_start_to_top_GPa": -1.01}, "notes_on_the_results": {"doubts": ["The host settled by 1.3 eV around this guest, so its cell is no longer quite the one that other guests met."]}}, {"cell": 1, "doubts": ["Some of these results are doubtful; see the notes after them."], "solution_energy_eV": {"r²SCAN": -0.95, "PBEsol": -1.13, "RPBE": -0.36}, "barrier_eV": {"r²SCAN": 1.91, "PBEsol": 1.47, "RPBE": 1.65}, "top_over_the_element_eV": {"r²SCAN": 0.96, "PBEsol": 0.34, "RPBE": 1.3}, "end_over_start_eV": {"r²SCAN": 0.27, "PBEsol": -0.52, "RPBE": 0.26}, "log10_of_the_hop's_rate_per_s": {"100 °C": {"r²SCAN": -12.9, "PBEsol": -7.0, "RPBE": -9.5, "spread": 5.9}, "400 °C": {"r²SCAN": -1.1, "PBEsol": 2.1, "RPBE": 0.8, "spread": 3.2}}, "in_r²SCAN": {"start's_distance_from_the_void_Å": 2.5, "at_the_start": {"neighbours": {"Ti": {"count": 5, "shortest_Å": 2.44, "mean_Å": 2.49}}, "charge_e": -1.38, "volume_Å³": 24.4, "moment_μB": 0.0, "cell's_moment_μB": 0.8, "atoms_near": "Ti 2.34 -0.02 0.69; Ti 0.88 -0.16 -2.29; Ti -0.33 2.06 1.39; Ti -1.82 0.93 -1.44; Ti 0.39 -2.10 1.42; O 0.31 0.65 2.59; N -1.86 2.37 0.00; N 2.63 -0.47 -1.46; O 0.69 -2.97 -0.24; O -2.86 -0.50 -1.05; O -0.85 0.44 -3.08; N -2.86 -0.07 1.62; N 2.12 -1.29 2.31; O 0.64 3.37 0.30; O 2.66 1.75 1.37; Ti -1.47 -0.06 3.22"}, "host_atoms_displaced_over_1_Å_at_the_start": {"N": 2, "O": 6, "Ti": 1}, "rise_in_the_cell's_pressure_on_insertion_GPa": -0.13, "estimated_change_at_a_relaxed_volume_eV": {"solution_energy": 0.0, "barrier": 0.0}, "at_the_top": {"neighbours": {"Ti": {"count": 6, "shortest_Å": 2.39, "mean_Å": 2.6}}, "charge_e": -1.24, "volume_Å³": 22.7, "moment_μB": 0.0, "cell's_moment_μB": 0.3}, "moving_most_across_the_top": "the guest", "at_the_end": {"neighbours": {"N": {"count": 1, "shortest_Å": 1.75, "mean_Å": 1.75}, "Ti": {"count": 8, "shortest_Å": 2.45, "mean_Å": 2.75}}, "charge_e": -0.49, "volume_Å³": 18.8, "moment_μB": 0.0, "cell's_moment_μB": 0.5}, "jump_Å": 2.53, "neighbours_left_behind": 1, "other_atoms_that_moved_over_1_Å": ["O 2.1", "N 1.9", "N 1.6", "O 1.2"], "band": [[0.0, 0.0], [0.0, 0.17], [0.7, 1.02], [1.7, 1.75], [2.0, 1.65], [2.1, 1.36], [2.0, 0.54], [2.1, -0.09], [2.0, -0.33], [2.1, -0.01], [2.5, 0.23]], "band's_warnings": ["neb_end_point"], "other_bands'_tops_eV": ["1.84", "1.85"], "moved_with_spin": false, "rise_in_the_cell's_pressure_from_start_to_top_GPa": -0.13}, "notes_on_the_results": {"doubts": ["Between its ends the band dips 0.3 eV below both, so the barrier isn't that of leaving the lowest state on the way."]}}, {"cell": 2, "took_the_site_of_a_host_atom": "O", "solution_energy_eV": {"r²SCAN": -0.37, "PBEsol": -0.07, "RPBE": -0.26}, "end_over_start_eV": {"PBEsol": 1.77, "RPBE": 1.82}, "log10_of_the_hop's_rate_per_s": {"100 °C": {"r²SCAN": -22.9, "PBEsol": -17.4, "RPBE": -19.4, "spread": 5.5}, "400 °C": {"r²SCAN": -6.7, "PBEsol": -3.6, "RPBE": -4.8, "spread": 3.1}}, "in_r²SCAN": {"start's_distance_from_the_void_Å": 1.4, "at_the_start": {"neighbours": {"Ti": {"count": 5, "shortest_Å": 2.3, "mean_Å": 2.51}}, "charge_e": -1.62, "volume_Å³": 25.3, "moment_μB": 0.0}, "host_atoms_displaced_over_1_Å_at_the_start": {"N": 1, "O": 3, "Ti": 1}, "rise_in_the_cell's_pressure_on_insertion_GPa": 3.33, "estimated_change_at_a_relaxed_volume_eV": {"solution_energy": -0.25, "barrier": 0.05}, "at_the_top": {"neighbours": {"Ti": {"count": 5, "shortest_Å": 2.24, "mean_Å": 2.43}}, "charge_e": -1.34, "volume_Å³": 21.8, "moment_μB": 0.0, "cell's_moment_μB": 0.1}, "moving_most_across_the_top": "the guest", "at_the_end": {"neighbours": {"Ti": {"count": 6, "shortest_Å": 2.37, "mean_Å": 2.51}}, "charge_e": -1.45, "volume_Å³": 21.2, "moment_μB": 0.0}, "jump_Å": 2.82, "neighbours_left_behind": 3, "other_atoms_that_moved_over_1_Å": ["O 1.3", "O 1.3"], "band": [[0.0, 0.0], [0.0, 0.1], [0.2, 0.03], [0.4, 0.28], [0.8, 0.91], [1.3, 1.75], [1.8, 2.37], [2.1, 2.75], [2.6, 2.25], [2.7, 2.06], [2.8, 1.99]], "other_bands'_tops_eV": ["2.93", "3.66 (unfinished)", "4.30 (unfinished)", "6.36 (unfinished)"], "moved_with_spin": false, "rise_in_the_cell's_pressure_from_start_to_top_GPa": -0.32}}, {"cell": 2, "took_the_site_of_a_host_atom": "O", "solution_energy_eV": {"r²SCAN": 0.56, "PBEsol": 0.56, "RPBE": 0.67}, "barrier_eV": {"r²SCAN": 1.45, "PBEsol": 1.24}, "top_over_the_element_eV": {"r²SCAN": 2.0, "PBEsol": 1.8, "RPBE": 1.99}, "end_over_start_eV": {"r²SCAN": -0.22, "PBEsol": -0.22, "RPBE": -0.04}, "log10_of_the_hop's_rate_per_s": {"100 °C": {"r²SCAN": -6.6, "PBEsol": -3.8, "RPBE": -5.0, "spread": 2.8}, "400 °C": {"r²SCAN": 2.3, "PBEsol": 3.9, "RPBE": 3.2, "spread": 1.6}}, "in_r²SCAN": {"start's_distance_from_the_void_Å": 1.8, "at_the_start": {"neighbours": {"Ti": {"count": 6, "shortest_Å": 2.34, "mean_Å": 2.48}}, "charge_e": -1.53, "volume_Å³": 22.6, "moment_μB": 0.0}, "host_atoms_displaced_over_1_Å_at_the_start": {"O": 2}, "rise_in_the_cell's_pressure_on_insertion_GPa": 2.13, "estimated_change_at_a_relaxed_volume_eV": {"solution_energy": -0.1, "barrier": 0.02}, "at_the_top": {"neighbours": {"N": {"count": 1, "shortest_Å": 1.84, "mean_Å": 1.84}, "Ti": {"count": 5, "shortest_Å": 2.31, "mean_Å": 2.65}}, "charge_e": -0.41, "volume_Å³": 18.5, "moment_μB": 0.0}, "moving_most_across_the_top": "the guest", "at_the_end": {"neighbours": {"Ti": {"count": 5, "shortest_Å": 2.36, "mean_Å": 2.56}}, "charge_e": -1.28, "volume_Å³": 22.4, "moment_μB": 0.0}, "jump_Å": 2.12, "neighbours_left_behind": 3, "other_atoms_that_moved_over_1_Å": ["O 2.2", "N 2.1", "O 1.1"], "band": [[0.0, 0.0], [0.0, 0.07], [0.1, 0.06], [0.3, 0.28], [1.0, 1.48], [1.5, 1.2], [1.8, 1.02], [1.9, 1.19], [2.2, 1.23], [2.2, 0.49], [2.1, -0.21]], "other_bands'_tops_eV": ["2.18 (unfinished)", "2.79 (unfinished)", "3.31 (unfinished)"], "moved_with_spin": false, "rise_in_the_cell's_pressure_from_start_to_top_GPa": -0.23}}, {"cell": 3, "took_the_site_of_a_host_atom": "O", "solution_energy_eV": {"r²SCAN": -0.96, "PBEsol": -0.92, "RPBE": -0.35}, "barrier_eV": {"r²SCAN": 1.29, "PBEsol": 1.18, "RPBE": 1.04}, "top_over_the_element_eV": {"r²SCAN": 0.33, "PBEsol": 0.26, "RPBE": 0.69}, "end_over_start_eV": {"r²SCAN": 0.94, "PBEsol": 0.81, "RPBE": 0.74}, "log10_of_the_hop's_rate_per_s": {"100 °C": {"r²SCAN": -4.5, "PBEsol": -3.0, "RPBE": -1.1, "spread": 3.4}, "400 °C": {"r²SCAN": 3.5, "PBEsol": 4.3, "RPBE": 5.4, "spread": 1.9}}, "in_r²SCAN": {"start's_distance_from_the_void_Å": 1.8, "at_the_start": {"neighbours": {"Ti": {"count": 6, "shortest_Å": 2.45, "mean_Å": 2.56}}, "charge_e": -1.4, "volume_Å³": 21.6, "moment_μB": 0.0, "cell's_moment_μB": 0.1}, "host_atoms_displaced_over_1_Å_at_the_start": {"O": 1, "Ti": 1}, "rise_in_the_cell's_pressure_on_insertion_GPa": -0.04, "estimated_change_at_a_relaxed_volume_eV": {"solution_energy": 0.0, "barrier": -0.02}, "at_the_top": {"neighbours": {"N": {"count": 1, "shortest_Å": 2.19, "mean_Å": 2.19}, "Ti": {"count": 7, "shortest_Å": 2.29, "mean_Å": 2.74}}, "charge_e": -1.06, "volume_Å³": 22.2, "moment_μB": 0.0}, "moving_most_across_the_top": "the guest", "at_the_end": {"neighbours": {"N": {"count": 1, "shortest_Å": 1.75, "mean_Å": 1.75}, "Ti": {"count": 6, "shortest_Å": 2.4, "mean_Å": 2.62}}, "charge_e": -0.32, "volume_Å³": 18.9, "moment_μB": 0.0}, "jump_Å": 2.3, "neighbours_left_behind": 4, "other_atoms_that_moved_over_1_Å": ["O 1.4"], "band": [[0.0, 0.0], [0.2, 0.05], [0.3, 0.42], [0.7, 0.83], [1.3, 1.14], [1.6, 1.06], [1.9, 1.35], [2.2, 0.99], [2.3, 0.92]], "other_bands'_tops_eV": ["1.35", "1.95 (unfinished)", "3.18 (unfinished)", "4.31 (unfinished)"], "proposed_paths_that_gave_no_band": 1, "moved_with_spin": false, "rise_in_the_cell's_pressure_from_start_to_top_GPa": 1.01}}, {"cell": 3, "solution_energy_eV": {"r²SCAN": 0.77, "PBEsol": 0.67, "RPBE": 1.13}, "barrier_eV": {"r²SCAN": 1.52, "PBEsol": 1.27, "RPBE": 1.37}, "top_over_the_element_eV": {"r²SCAN": 2.29, "PBEsol": 1.94, "RPBE": 2.49}, "end_over_start_eV": {"r²SCAN": 1.31, "PBEsol": 1.05, "RPBE": 1.13}, "log10_of_the_hop's_rate_per_s": {"100 °C": {"r²SCAN": -7.6, "PBEsol": -4.3, "RPBE": -5.6, "spread": 3.3}, "400 °C": {"r²SCAN": 1.8, "PBEsol": 3.6, "RPBE": 2.9, "spread": 1.8}}, "in_r²SCAN": {"start's_distance_from_the_void_Å": 0.4, "at_the_start": {"neighbours": {"Ti": {"count": 6, "shortest_Å": 2.34, "mean_Å": 2.5}}, "charge_e": -1.08, "volume_Å³": 18.2, "moment_μB": 0.0, "cell's_moment_μB": 1.0}, "host_atoms_displaced_over_1_Å_at_the_start": {}, "rise_in_the_cell's_pressure_on_insertion_GPa": 1.04, "estimated_change_at_a_relaxed_volume_eV": {"solution_energy": -0.02, "barrier": 0.01}, "at_the_top": {"neighbours": {"N": {"count": 1, "shortest_Å": 1.66, "mean_Å": 1.66}, "Ti": {"count": 5, "shortest_Å": 2.41, "mean_Å": 2.55}}, "charge_e": 0.09, "volume_Å³": 15.6, "moment_μB": 0.0, "cell's_moment_μB": 0.2}, "moving_most_across_the_top": "the guest", "at_the_end": {"neighbours": {"N": {"count": 1, "shortest_Å": 1.66, "mean_Å": 1.66}, "Ti": {"count": 5, "shortest_Å": 2.35, "mean_Å": 2.55}}, "charge_e": 0.07, "volume_Å³": 15.2, "moment_μB": 0.0, "cell's_moment_μB": 0.1}, "jump_Å": 2.07, "neighbours_left_behind": 4, "other_atoms_that_moved_over_1_Å": [], "band": [[0.0, 0.0], [0.1, 0.06], [0.1, 0.07], [0.7, 0.29], [0.8, 0.35], [1.7], [2.1, 1.15]], "other_bands'_tops_eV": ["1.43", "1.63", "1.77", "1.91 (unfinished)", "1.91 (unfinished)"], "moved_with_spin": false, "rise_in_the_cell's_pressure_from_start_to_top_GPa": -0.27}}], "run_times": ["a search for paths on the learned potential PET-MAD-S 1.6 (121 atoms): 6,804 s on 16 vCPUs (AMD EPYC).", "r²SCAN relaxations and elastic bands in our DFT code, for a guest in a void, 16 runs (121 atoms): 29 to 93 s each on one H100.", "searches for saddles and their ends with a learned potential, and not DFT, 7 runs (121 atoms): 70 to 166 s each on one shared H100.", "searches for lower electronic states, and single points in r²SCAN, PBEsol and RPBE, in our DFT code, 8 runs (120 to 121 atoms): 50 to 211 s each on one H100.", "a search for paths on the learned potential PET-MAD-S 1.6, 3 runs (121 atoms): 3,437 to 3,555 s each on 4 vCPUs (AMD EPYC).", "r²SCAN relaxation of an element's crystal in our DFT code (4 atoms): 80 s on 8 vCPUs (AMD EPYC).", "PBEsol relaxation of an element's crystal in our DFT code (4 atoms): 64 s on 8 vCPUs (Intel Xeon).", "RPBE relaxation of an element's crystal in our DFT code (4 atoms): 80 s on 8 vCPUs (AMD EPYC 9755).", "searches for lower electronic states, and single points in r²SCAN, PBEsol and RPBE, in our DFT code, 3 runs (120 atoms): 40 to 101 s each on one H200."]}